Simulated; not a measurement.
{"series": "Ions by the loss of OH from SiMe(OH)ₙ, in the gas", "what_changes": "the number of OH ligands, n", "about": "These values are gathered from the members' own records, and the series may have further members that aren't given here. A pair of members is compared in the methods that have both. The methods disagree on it if two put it in opposite orders, each by more than any stated margin, and it's otherwise too close to tell if one is within that margin. Signs are counted likewise. A percentage is null where the mean size is within the margin. Agreement between methods doesn't show that they're right.", "quantities": [{"quantity": "the threshold at 0 K of dissociative attachment, with the electron on what is lost, in eV", "methods_and_checks": ["A threshold is the least energy that an electron has to bring for the parts at rest, with no barrier or resonance calculated, and a negative one means that the step gives out energy. Single points in PySCF, in a triple-zeta basis with diffuse functions (quadruple zeta for CCSD(T)), on ωB97X-D3(BJ) structures, with a shared spin–orbit shift and, unless the value is vertical, zero-point energy. A member may never have been made. Each ion has the lowest form that any start reached. Other isomers weren't searched for, and may lie lower. Thresholds of attachment aren't checked against measurements."], "members": [{"member": "e⁻ + SiMe(OH) → SiMe + OH⁻", "ωB97M-V": 3.59, "PBE0-D3(BJ)": 3.48, "r²SCAN-D4": 3.47, "B2GP-PLYP-D3(BJ)": 3.46, "CCSD(T)": 3.47}, {"member": "e⁻ + SiMe(OH)2 → SiMe(OH) + OH⁻", "ωB97M-V": 2.06, "PBE0-D3(BJ)": 2.38, "r²SCAN-D4": 2.49, "B2GP-PLYP-D3(BJ)": 2.21, "CCSD(T)": 2.12}, {"member": "e⁻ + SiMe(OH)3 → SiMe(OH)2 + OH⁻", "ωB97M-V": 4.15, "PBE0-D3(BJ)": 3.99, "r²SCAN-D4": 3.95, "B2GP-PLYP-D3(BJ)": 4.02, "CCSD(T)": 4.08}], "agreement": {"margin": 0.05, "all methods": {"on_each_member's_sign": {"agree": 3, "disagree": 0}, "on_each_pair's_order": {"agree": 3, "disagree": 0}}, "PBE0-D3(BJ) against ωB97M-V": {"on_each_member's_sign": {"agree": 3, "disagree": 0}, "on_each_pair's_order": {"agree": 3, "disagree": 0}, "mean_difference": 0.0167, "mean_absolute_difference_as_percent_of_the_mean_size": 6.0, "mean_absolute_difference_in_changes_between_members_as_percent_of_their_mean_size": 23.0}, "r²SCAN-D4 against ωB97M-V": {"on_each_member's_sign": {"agree": 3, "disagree": 0}, "on_each_pair's_order": {"agree": 3, "disagree": 0}, "mean_difference": 0.0367, "mean_absolute_difference_as_percent_of_the_mean_size": 7.7, "mean_absolute_difference_in_changes_between_members_as_percent_of_their_mean_size": 30.1}, "B2GP-PLYP-D3(BJ) against ωB97M-V": {"on_each_member's_sign": {"agree": 3, "disagree": 0}, "on_each_pair's_order": {"agree": 3, "disagree": 0}, "mean_difference": -0.0367, "mean_absolute_difference_as_percent_of_the_mean_size": 4.2, "mean_absolute_difference_in_changes_between_members_as_percent_of_their_mean_size": 13.4}, "CCSD(T) against ωB97M-V": {"on_each_member's_sign": {"agree": 3, "disagree": 0}, "on_each_pair's_order": {"agree": 3, "disagree": 0}, "mean_difference": -0.0433, "mean_absolute_difference_as_percent_of_the_mean_size": 2.6, "mean_absolute_difference_in_changes_between_members_as_percent_of_their_mean_size": 8.6}}}, {"quantity": "the threshold at 0 K of dissociative ionisation, in eV", "methods_and_checks": ["A threshold is the least energy that an electron has to bring for the parts at rest, with no barrier or resonance calculated, and a negative one means that the step gives out energy. Single points in PySCF, in a triple-zeta basis with diffuse functions (quadruple zeta for CCSD(T)), on ωB97X-D3(BJ) structures, with a shared spin–orbit shift and, unless the value is vertical, zero-point energy. A member may never have been made. Each ion has the lowest form that any start reached. Other isomers weren't searched for, and may lie lower. The check that follows covers only the members that are marked as within it. On 16 measured thresholds of dissociative ionisation (of halomethanes, three hydrides and three carbonyls), ωB97M-V is off by a mean of 0.25 eV (2.1%), which passes the limit of 3% that was set beforehand, as do its trends."], "members": [{"member": "e⁻ + SiMe(OH) → SiMe⁺ + OH + 2 e⁻", "ωB97M-V": 12.08, "PBE0-D3(BJ)": 12.15, "r²SCAN-D4": 12.26, "B2GP-PLYP-D3(BJ)": 12.15, "CCSD(T)": 12.26}, {"member": "e⁻ + SiMe(OH)2 → SiMe(OH)⁺ + OH + 2 e⁻", "ωB97M-V": 11.93, "PBE0-D3(BJ)": 11.97, "r²SCAN-D4": 12.01, "B2GP-PLYP-D3(BJ)": 12.01, "CCSD(T)": 12.14}, {"member": "e⁻ + SiMe(OH)3 → SiMe(OH)2⁺ + OH + 2 e⁻", "ωB97M-V": 12.04, "PBE0-D3(BJ)": 11.96, "r²SCAN-D4": 12.0, "B2GP-PLYP-D3(BJ)": 12.04, "CCSD(T)": 12.19}], "agreement": {"margin": 0.05, "all methods": {"on_each_member's_sign": {"agree": 3, "disagree": 0}, "on_each_pair's_order": {"agree": 1, "disagree": 0, "too_close_to_tell": 2}}, "PBE0-D3(BJ) against ωB97M-V": {"on_each_member's_sign": {"agree": 3, "disagree": 0}, "on_each_pair's_order": {"agree": 1, "disagree": 0, "too_close_to_tell": 2}, "mean_difference": 0.01, "mean_absolute_difference_as_percent_of_the_mean_size": 0.5, "mean_absolute_difference_in_changes_between_members_as_percent_of_their_mean_size": 100.0}, "r²SCAN-D4 against ωB97M-V": {"on_each_member's_sign": {"agree": 3, "disagree": 0}, "on_each_pair's_order": {"agree": 1, "disagree": 0, "too_close_to_tell": 2}, "mean_difference": 0.0733, "mean_absolute_difference_as_percent_of_the_mean_size": 0.8, "mean_absolute_difference_in_changes_between_members_as_percent_of_their_mean_size": 146.7}, "B2GP-PLYP-D3(BJ) against ωB97M-V": {"on_each_member's_sign": {"agree": 3, "disagree": 0}, "on_each_pair's_order": {"agree": 1, "disagree": 0, "too_close_to_tell": 2}, "mean_difference": 0.05, "mean_absolute_difference_as_percent_of_the_mean_size": 0.4, "mean_absolute_difference_in_changes_between_members_as_percent_of_their_mean_size": 53.3}, "CCSD(T) against ωB97M-V": {"on_each_member's_sign": {"agree": 3, "disagree": 0}, "on_each_pair's_order": {"agree": 1, "disagree": 0, "too_close_to_tell": 2}, "mean_difference": 0.18, "mean_absolute_difference_as_percent_of_the_mean_size": 1.5, "mean_absolute_difference_in_changes_between_members_as_percent_of_their_mean_size": 40.0}}}, {"quantity": "the threshold at 0 K of dissociative attachment, with the electron on what remains, in eV", "methods_and_checks": ["A threshold is the least energy that an electron has to bring for the parts at rest, with no barrier or resonance calculated, and a negative one means that the step gives out energy. Single points in PySCF, in a triple-zeta basis with diffuse functions (quadruple zeta for CCSD(T)), on ωB97X-D3(BJ) structures, with a shared spin–orbit shift and, unless the value is vertical, zero-point energy. A member may never have been made. Each ion has the lowest form that any start reached. Other isomers weren't searched for, and may lie lower. Thresholds of attachment aren't checked against measurements."], "members": [{"member": "e⁻ + SiMe(OH) → SiMe⁻ + OH", "ωB97M-V": 4.6, "PBE0-D3(BJ)": 4.15, "r²SCAN-D4": 4.08, "B2GP-PLYP-D3(BJ)": 4.45, "CCSD(T)": 4.41}, {"member": "e⁻ + SiMe(OH)2 → SiMe(OH)⁻ + OH", "ωB97M-V": 3.84, "PBE0-D3(BJ)": 3.81, "r²SCAN-D4": 3.87, "B2GP-PLYP-D3(BJ)": 3.95, "CCSD(T)": 3.86}, {"member": "e⁻ + SiMe(OH)3 → SiMe(OH)2⁻ + OH", "ωB97M-V": 4.71, "PBE0-D3(BJ)": 4.65, "r²SCAN-D4": 4.71, "B2GP-PLYP-D3(BJ)": 4.79, "CCSD(T)": 4.76}], "agreement": {"margin": 0.05, "all methods": {"on_each_member's_sign": {"agree": 3, "disagree": 0}, "on_each_pair's_order": {"agree": 3, "disagree": 0}}, "PBE0-D3(BJ) against ωB97M-V": {"on_each_member's_sign": {"agree": 3, "disagree": 0}, "on_each_pair's_order": {"agree": 3, "disagree": 0}, "mean_difference": -0.18, "mean_absolute_difference_as_percent_of_the_mean_size": 4.1, "mean_absolute_difference_in_changes_between_members_as_percent_of_their_mean_size": 48.3}, "r²SCAN-D4 against ωB97M-V": {"on_each_member's_sign": {"agree": 3, "disagree": 0}, "on_each_pair's_order": {"agree": 3, "disagree": 0}, "mean_difference": -0.163, "mean_absolute_difference_as_percent_of_the_mean_size": 4.2, "mean_absolute_difference_in_changes_between_members_as_percent_of_their_mean_size": 63.2}, "B2GP-PLYP-D3(BJ) against ωB97M-V": {"on_each_member's_sign": {"agree": 3, "disagree": 0}, "on_each_pair's_order": {"agree": 3, "disagree": 0}, "mean_difference": 0.0133, "mean_absolute_difference_as_percent_of_the_mean_size": 2.6, "mean_absolute_difference_in_changes_between_members_as_percent_of_their_mean_size": 29.9}, "CCSD(T) against ωB97M-V": {"on_each_member's_sign": {"agree": 3, "disagree": 0}, "on_each_pair's_order": {"agree": 3, "disagree": 0}, "mean_difference": -0.04, "mean_absolute_difference_as_percent_of_the_mean_size": 2.0, "mean_absolute_difference_in_changes_between_members_as_percent_of_their_mean_size": 27.6}}}]}